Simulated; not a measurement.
{"formula": "PbCo(SeO4)2", "space_group": "C2/m", "property": "electric field gradients and quadrupole couplings", "method": {"name": "r²SCAN+U (U = 2.3 eV on Co)", "program": "dft", "known_error": "In our tests on 74 crystals, none a known magnet or with a U, 83 quadrupole couplings lay typically 10% from the measured ones, but small ones can be far off, and in four salts with nearly degenerate d orbitals Fe's Mössbauer splittings were mostly 1.6 to 3 times too large."}, "notes": ["The gradients are for atoms at rest. Vzz is the tensor's principal value of largest size. A coupling is the size of eQVzz/h, for the isotope's tabulated quadrupole moment Q (Stone, IAEA, INDC(NDS)-0833, 2021). A site's number counts its element's sites in the structure's order.", "Spin–orbit coupling is left out, which can move the gradients at and beside Pb. In our tests it moved some heavy elements' by next to nothing, and Bi's in Bi₂Se₃ by over half.", "We haven't compared a gradient at Pb with measurement, so the known error doesn't cover it.", "The gradients are those of the magnetic state, whose order, uneven filling of the orbitals or slight distortion can give a site a gradient or an asymmetry that the structure's symmetry forbids. Where it makes a site's atoms differ, the largest is given. An NQR line leaves out the hyperfine field of that order, which would split it.", "The remaining notes are on the crystal's structure and ground state.", "In our tests on oxides, the gap in r²SCAN with a U missed measured ones by 0.5 eV on average, and was about as often too wide as too narrow.", "With spin–orbit coupling a gap in r²SCAN+U is usually too narrow, so it needn't be nearer the real one than the gap without.", "r²SCAN+U can choose the wrong magnetic order, or give one to a crystal that really has none."], "caution": "The crystal's structure or ground state is in some doubt; see the notes after the results.", "structure": {"cell": {"a": 8.265, "b": 5.528, "c": 7.57, "beta": 94.33}, "sites": [["Pb", "2a", 0, 0, 0], ["Co", "2c", 0, 0, 0.5], ["Se", "4i", 0.3719, 0, 0.7163], ["O", "4i", 0.243, 0, 0.5424], ["O", "4i", 0.2975, 0, 0.9118], ["O", "8j", 0.0122, 0.2546, 0.2898]], "relaxed_in": "r²SCAN+U (U = 2.3 eV on Co)", "starting_structure": "a calculated one from the Alexandria database"}, "values": {"sites": {"Pb": {"Vzz_1e21_V_per_m2": -18.3, "asymmetry": 0.04}, "Co": {"Vzz_1e21_V_per_m2": -8.43, "asymmetry": 0.76, "Vzz_axis": "at 87° to its shortest bond (to O)", "isotope": "59Co", "quadrupole_coupling_size_MHz": 85.6, "highest_NQR_line_MHz": 17.2}, "Se": {"Vzz_1e21_V_per_m2": -1.4, "asymmetry": 0.66}, "O1": {"Vzz_1e21_V_per_m2": 18.3, "asymmetry": 0.23, "isotope": "17O", "quadrupole_coupling_size_MHz": 11.3, "highest_NQR_line_MHz": 3.36}, "O2": {"Vzz_1e21_V_per_m2": 17.5, "asymmetry": 0.12, "isotope": "17O", "quadrupole_coupling_size_MHz": 10.8, "highest_NQR_line_MHz": 3.23}, "O3": {"Vzz_1e21_V_per_m2": 16.8, "asymmetry": 0.2, "isotope": "17O", "quadrupole_coupling_size_MHz": 10.4, "highest_NQR_line_MHz": 3.1}}}, "ground_state": {"method": "r²SCAN+U", "program": "dft", "energy_above_hull_meV_per_atom": 16, "magnetic_order": "antiferromagnetic"}, "notes_on_the_results": {"notes": ["By Löwdin's projections, Co's d orbitals hold 7.19 electrons, and dxy + dx²−y² − (dxz + dyz)/2 − dz² is −0.38, with z along the axis of Vzz. These counts move charge from anions to cations, so they compare only between sites with like neighbours, and to about 0.03 electron. A positive imbalance makes Vzz more positive, but uneven p orbitals, which aren't counted, often outweigh it.", "The remaining notes are on the crystal's structure and ground state.", "The electrons with a U may settle in several states, and this is the lowest that a search found in this cell."]}, "run_times": {"this_property": ["r²SCAN+U single point with electric field gradients (24 atoms, 128 k-points, spin-polarised): 53 s on 16 vCPUs (Intel Xeon).", "r²SCAN+U single point (24 atoms, 128 k-points, spin-polarised): 81 s on 16 vCPUs (Intel Xeon).", "Together these used 36 vCPU-minutes."]}}